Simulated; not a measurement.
{"formula": "ZrTe2", "space_group": "P6_3mc", "property": "orbital make-up of the electronic states", "method": {"name": "r²SCAN+rVV10, with Löwdin's projections of the states", "program": "our DFT code", "known_error": "In our tests on 61 crystals, our DFT code and VASP agreed within 0.05 eV on a centre and 1 point on a share nine times in ten, but another choice of orbitals often changes a share by 10 to 60% of itself, and typically moves a centre by 0.1 eV, or by 0.3 for an early metal's d and 0.7 for a metal's p."}, "notes": ["Our DFT code projects the states on free atoms' orbitals, made orthogonal by Löwdin's method, and our own script averages over energy, so counts and shares are approximate.", "A shell's centre is the mean energy of the middle 80% of its filled states, over all its element's atoms, and its marks are the means around their 10% and 90% points. Its count includes its share of the bonds, so a formally empty shell has one too.", "Energies are from the Fermi level, and states are counted down to −17 eV. A shell may have gaps between its marks, so its centre is a mean and needn't be a level. Weight in a distant band can pull a mark far out, and the centre too.", "Densities of states are of both spins, and are converged to about 5%, except beside narrow peaks and in dips. Those at the Fermi level are averaged over about 0.1 eV, so beside a steep edge they take in its tail.", "The rest of the states lies in shells that aren't named, such as most elements' outer s, or in no orbital, as between the atoms. Most metals' empty p shells aren't projected on, so their neighbours' counts and shares take in part of that weight.", "These states are calculated without spin–orbit coupling, which would split Te 5p."], "values": {"filled_shells": {"Zr 4d": {"electrons_per_atom": 2.8, "centre_eV": null, "lower_mark_eV": null, "upper_mark_eV": -1.4}, "Te 5s": {"electrons_per_atom": 1.8, "centre_eV": -11.12, "lower_mark_eV": -11.7, "upper_mark_eV": -8.7}, "Te 5p": {"electrons_per_atom": 4.4, "centre_eV": -2.69, "lower_mark_eV": -4.2, "upper_mark_eV": -1.2}}, "states_at_the_fermi_level_per_eV_per_atom": 0.21, "mean_states_per_eV_per_atom_in_ranges_from_the_fermi_level": {"−1.5 to 0 eV": 0.41, "−0.3 to 0 eV": 0.11, "0 to 0.3 eV": 0.37, "0 to 1.5 eV": 0.57}, "shares_at_the_fermi_level_percent": {"Zr 4d": 64, "Te 5p": 30, "Te 5s": 1, "the rest": 4}, "states_at_the_fermi_level_per_eV_per_atom_of_its_element": {"Zr 4d": 0.41, "Te 5s": 0.005, "Te 5p": 0.098}}, "structure": {"cell": {"a": 3.991, "c": 13.755}, "sites": [["Zr", "2b", "1/3", "2/3", 0], ["Te", "2a", 0, 0, 0.1291], ["Te", "2b", "1/3", "2/3", 0.3717]], "relaxed_in": "r²SCAN+rVV10", "starting_structure": "a calculated one from the Open Quantum Materials Database"}, "ground_state": {"method": "r²SCAN+rVV10", "program": "our DFT code", "energy_above_hull_meV_per_atom": 9, "magnetic_order": "none"}, "notes_on_the_results": {"notes": ["Part of Zr 4d lies far down, among the s bands, which pull its lower mark down to −7.6 eV, and can pull its centre too, which comes out at −2.89 eV, so neither is given as a value.", "Within 1.5 eV of the Fermi level the density of states, per eV and atom and averaged over about 0.1 eV, is highest (0.97) at +0.75 eV. It stays above half of that from +0.43 to +0.97 eV. Within 1.5 eV of the Fermi level it is lowest (0.10) at −0.15 eV.", "The remaining notes are on the crystal's structure and ground state.", "The crystal's relaxation began in space group Cmc2_1 with 6 atoms in the primitive cell, and ended within 0.03 Å of the higher symmetry of space group P6_3mc.", "The crystal lies 9 meV per atom above another structure of this formula, one from the Materials Project in space group P-3m1.", "Spin–orbit coupling takes the ground state's density of states at the Fermi level from 0.21 to 0.29 per eV per atom."]}, "run_times": {"this_property": ["Our DFT code, r²SCAN+rVV10 single point with density of states (6 atoms, 300 k-points, 1,805-point k-mesh for the density of states): 33 s on 16 vCPUs (AMD EPYC)."]}}